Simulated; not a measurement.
{"formula": "RaFe2Se4", "space_group": "I4/m", "property": "lattice thermal conductivity", "of": {"temperature_K": 300}, "method": {"name": "the phonons' Boltzmann equation with three-phonon, four-phonon and isotope scattering but none by spins, and wave-like tunnelling between branches, on forces from r²SCAN+rVV10", "program": "The DFT code, phono3py 4.13 and FourPhonon 1.3, with our own scripts for the force constants", "known_error": "In our test of r²SCAN near 300 K on 44 crystals that are bonded in three dimensions, it lay typically 13% above single crystals' measured values and 50% above polycrystals', and one in ten was off by a factor of 2. None of those was a metal or a magnet, or held hydrogen."}, "notes": ["The crystal is taken as perfectly ordered, and any mixing of its elements on one kind of site, as in a solid solution, would usually lower the conductivity, and greatly if their masses differ widely.", "The conductivity is a mean over directions, for the perfect lattice as it is at 0 K, whether or not that survives to this temperature.", "The force constants were fitted to the forces in 148 randomly displaced supercells, with Born charges found by perturbation theory with PBEsol+U, on the crystal as relaxed in that, with a U of 3.5 eV on Fe.", "The forces are those of the antiferromagnetic state that was calculated, at 0 K. Heat that the spins carry is left out, and so is their scattering of phonons. That scattering would lower the lattice's part, above all where the spins are disordered. In our test at 300 K, MnF₂, MnO and MnTe, and NiO and Fe₂O₃ with a U, came out at 0.7 to 1.4 times their measured conductivities, but Cr₂O₃ at 3.4 times.", "The strongest bonds set the cubic forces' share, which says little of a loosely held atom.", "The carriers' medians are weighted by the heat that each mode carries, and that of the free path needn't be the product of the other two. These medians follow whichever modes still carry the heat, so more scattering can raise them.", "The carriers' speed along a direction is only its part that way, and the figures that name no direction are of the mean.", "Branches are counted from the lowest at each wavevector.", "The phonons' mesh has 1,782 wavevectors, and a listed mode's share of the heat is that of all its equivalent wavevectors together. The modes nearest Γ also stand for the longer waves that the mesh misses, so their shares, and those of the lowest frequencies, depend on the mesh. The four-phonon rates are sampled at random, so the lifetime and share of a mode that is scattered mostly that way can be far off.", "Tunnelling between branches is in the conductivity, and is left out of the shares of the heat and of the medians.", "The heat capacity and the diffusivity too are the vibrations' alone.", "Ra is taken as one isotope, and the defects that radioactive decay leaves in a real crystal, which lower its conductivity, are left out.", "Wavevectors q are in the reciprocal axes of the conventional cell. After ≡ comes the shortest equivalent one.", "The vibrations are calculated without spin–orbit coupling, which can shift them with such heavy atoms.", "The remaining notes are on the crystal's structure and ground state.", "Nearly all the compounds of Ra from which the hull is built are copies of like elements' compounds, so a missing competing phase is likelier than usual.", "Without a U, the gap in r²SCAN+rVV10 of a compound with moments on an open d shell can be several times too narrow.", "r²SCAN+rVV10 can choose the wrong magnetic order, or give one to a crystal that really has none."], "values": {"conductivity_W_per_m_K": 1.3, "conductivity_by_axis_W_per_m_K": {"a": 0.78, "b": 0.78, "c": 2.4}, "isotopically_pure_conductivity_W_per_m_K": 1.4, "conductivity_in_100_nm_grains_W_per_m_K": 1.1, "conductivity_by_axis_within_one_100_nm_grain_W_per_m_K": {"a": 0.58, "b": 0.58, "c": 2.3}, "frequency_below_which_heat_is_carried_in_100_nm_grains_cm-1": {"50%": 87, "90%": 275}, "percent_of_heat_by_the_lowest_three_branches_in_100_nm_grains": 31, "lattice_thermal_diffusivity_mm2_per_s": 0.88, "isochoric_heat_capacity_MJ_per_m3_K": 1.51, "heat_carriers": {"median_free_path_nm": 4.9, "median_speed_km_per_s": 1.5, "median_lifetime_ps": 3.2, "percent_of_heat_capacity_that_carries_half_the_heat": 5.6}, "heat_carriers_along_the_best_direction": {"median_speed_km_per_s": 1.4, "median_lifetime_ps": 2.8, "percent_of_heat_capacity_that_carries_half_the_heat": 6.9}, "heat_carriers_along_the_worst_direction": {"median_speed_km_per_s": 1.3, "median_lifetime_ps": 8.2, "percent_of_heat_capacity_that_carries_half_the_heat": 0.29}, "frequency_below_which_heat_is_carried_cm-1": {"50%": 74, "90%": 266}, "percent_of_heat_by_frequency_cm-1": {"0 to 50": 41, "50 to 100": 21, "100 to 150": 18, "150 to 200": 6, "200 to 250": 2, "250 to 300": 9, "over 300": 3}, "percent_of_heat_by_branch": {"1": 9, "2": 16, "3": 13, "4": 5, "5": 4, "6": 4, "7 to 21": 49}, "modes_that_carry_the_most_heat": [{"branch": 2, "at": "q = (1/9, 0, 0)", "equivalent_wavevectors": 4, "frequency_cm-1": 8, "speed_km_per_s": 2.6, "lifetime_ps": 110, "percent_of_heat": 5.3}, {"branch": 3, "at": "q = (1/9, 0, 0)", "equivalent_wavevectors": 4, "frequency_cm-1": 14, "speed_km_per_s": 3.2, "lifetime_ps": 37, "percent_of_heat": 2.6}, {"branch": 3, "at": "q = (1/9, 1/9, 0)", "equivalent_wavevectors": 4, "frequency_cm-1": 21, "speed_km_per_s": 3.2, "lifetime_ps": 25, "percent_of_heat": 1.6}, {"branch": 1, "at": "q = (1/9, 0, 1/11)", "equivalent_wavevectors": 8, "frequency_cm-1": 12, "speed_km_per_s": 1.9, "lifetime_ps": 28, "percent_of_heat": 1.4}, {"branch": 2, "at": "q = (2/9, 0, 0)", "equivalent_wavevectors": 4, "frequency_cm-1": 16, "speed_km_per_s": 2.5, "lifetime_ps": 40, "percent_of_heat": 1.4}, {"branch": 3, "at": "q = (1/9, 0, 1/11)", "equivalent_wavevectors": 8, "frequency_cm-1": 21, "speed_km_per_s": 2.7, "lifetime_ps": 12, "percent_of_heat": 1.2}, {"branch": 2, "at": "q = (1/9, 0, 1/11)", "equivalent_wavevectors": 8, "frequency_cm-1": 14, "speed_km_per_s": 2.0, "lifetime_ps": 21, "percent_of_heat": 1.2}, {"branch": 3, "at": "q = (0, 0, 1/11)", "equivalent_wavevectors": 2, "frequency_cm-1": 18, "speed_km_per_s": 3.0, "lifetime_ps": 24, "percent_of_heat": 1.0}], "heat_capacity_weighted_anharmonic_linewidth_percent_of_frequency": 3.1, "cubic_forces_at_classical_thermal_displacements_percent_of_harmonic": 20, "four_phonon_percent_of_heat_carrying_phonons_scattering": 19, "tunnelling_percent_of_conductivity": 6}, "structure": {"cell": {"a": 8.109, "c": 5.511}, "sites": [["Ra", "2a", 0, 0, 0], ["Fe", "4d", 0, 0.5, 0.25], ["Se", "8h", 0.2029, 0.383, 0]], "relaxed_in": "r²SCAN+rVV10", "starting_structure": "a calculated one, made by putting other elements into a structure from the Materials Project or the Crystallography Open Database, with its cell estimated from like compounds, by learned potentials and a fit to DFT's volumes"}, "ground_state": {"method": "r²SCAN+rVV10", "program": "dft", "energy_above_hull_meV_per_atom": 0, "magnetic_order": "antiferromagnetic"}, "notes_on_the_results": {"notes": ["The conductivity would be 27% higher without four-phonon scattering, and 1% lower in the relaxation-time approximation.", "Our own correction for the longest sound waves, which phono3py's mesh samples poorly, gives 7% of the conductivity.", "The grains' walls are taken to scatter every phonon. The conductivity in grains includes 0.08 W/(m K) of tunnelling, which was calculated again with the walls' scattering added to the modes' widths. The values by axis within one grain include tunnelling.", "Tunnelling isn't calculated again for the mean values without four-phonon scattering and with one isotope of each element, but is held at 0.08 W/(m K).", "By the fitted force constants, the lowest optical mode at Γ is 31 cm⁻¹, moving the atoms mostly along c, with 65% of its kinetic energy on Ra and 25% on Se; and the lowest mode of the waves that double the cell, at the zone-boundary point q = (0, 0, 1) ≡ (1, 0, 0), is 24 cm⁻¹, moving the atoms mostly along c, with 100% of its kinetic energy on Ra. Under 40 cm⁻¹ the fit can be off by tens of cm⁻¹, and can hide a weak instability. A mode can be low because its atoms are heavy, so these shares needn't show which atom is held most loosely.", "A separate calculation of its harmonic spectrum, by frozen waves, found no imaginary mode at its own wavevectors."]}, "run_times": {"this_property": ["Drawing of randomly displaced supercells: 1 s on 4 vCPUs (AMD EPYC).", "r²SCAN+rVV10 single point, 152 runs (spin-polarised): from 45 s (21 atoms, 12 k-points) to 5.5 min (35 atoms, 12 k-points) on 16 vCPUs, summing to 6.0 h.", "PBEsol+U single point, 2 runs (7 atoms, spin-polarised): 18 s (45 k-points) and 57 s (256 k-points) on 4 vCPUs (Intel Xeon).", "PBEsol+U relaxation (7 atoms, 45 k-points, spin-polarised, 6 steps): 70 s on 4 vCPUs (Intel Xeon).", "PBEsol+U single point with band energies, 2 runs (7 atoms, 256 k-points, spin-polarised): 82 s (bands at 29 k-points) and 2.1 min (bands at 107 k-points) on 4 vCPUs (Intel Xeon).", "PBEsol+U DFPT permittivity and Born charges with their ground state (7 atoms, 160 k-points, 640-point k-mesh for the field's response in a reduced basis, 1,024-point k-mesh for the sum of the electric susceptibility, spin-polarised): 7.0 min on 16 vCPUs (Intel Xeon).", "phono3py and FourPhonon, phonon Boltzmann transport with three-phonon scattering and randomly sampled four-phonon processes, after a fit of force constants to given forces (7 atoms, 1,782 three-phonon q-points): 5.3 min on 16 vCPUs (AMD EPYC).", "Together these used 99 vCPU-hours."]}}